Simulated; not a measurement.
{"formula": "RuB", "space_group": "P-6m2", "property": "core-level shift in X-ray photoemission", "of": {"line": "B 1s", "reference": "ZrB₂, in space group 191"}, "method": {"name": "r²SCAN without spin–orbit coupling, with a core electron lifted to the Fermi level on one atom in a supercell of 54 atoms, and the valence electrons relaxed (ΔSCF). Our own script subtracts the reference crystal's result", "program": "VASP 6.6.1", "known_error": "In our tests on 43 lines of metals it missed the measured shifts by 0.3 eV on average, and Pd's and Pt's in intermetallics were about 0.6 too high."}, "notes": ["A positive shift is a higher binding energy than the reference's. The initial-state part is from the level's depth in the ground state, and the screening part is positive where the hole is screened less well than in the reference. Satellites, vibrations and surfaces are left out.", "The level's depth is from the crystal's own cell, and the screening part from two runs of the supercell with the same settings, with the hole and without. There the hole's atom is a species of its own, and the others may have softer PAW files.", "The reference was calculated at its measured structure."], "values": {"binding_energy_from_the_fermi_level_eV": 187.78, "binding_energy_shift_eV": -0.12, "initial_state_part_eV": 0.21, "screening_part_eV": -0.33, "counted_from": "the Fermi level", "reference_counted_from": "the Fermi level"}, "structure": {"cell": {"a": 2.857, "c": 2.845}, "sites": [["Ru", "1a", 0, 0, 0], ["B", "1d", "1/3", "2/3", 0.5]], "relaxed_in": "r²SCAN", "starting_structure": "a calculated one from the Materials Cloud three-dimensional crystals database, as copied in the data set Massive Atomic Diversity"}, "ground_state": {"method": "r²SCAN", "program": "our DFT code", "energy_above_hull_meV_per_atom": 0, "magnetic_order": "none"}, "run_times": {"this_property": ["VASP, r²SCAN ground state with its core levels, 2 runs: 20 s (2 atoms, 23×23×23 k-mesh) and 29 s (3 atoms, 8,379 k-points) on 16 vCPUs (AMD EPYC).", "VASP, r²SCAN ΔSCF core-level binding energy from a ground state and a core-hole run, 2 runs: 6.6 min (54 atoms, 4×4×4 k-mesh) and 12 min (81 atoms, 48 k-points) on 16 vCPUs (AMD EPYC).", "Together these used 5.3 vCPU-hours.", "Its runs, timed or not, include those on its reference."]}}